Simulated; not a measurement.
{"fragment": "SiH2", "formula": "SiH2", "face": "Ni(111)", "about": "Part of a network of reactions for the thermal atomic layer deposition of Ni on itself. The slab was cut from the crystal at rev-vdW-DF2's lattice (a = 3.497 Å), and is 6.1 Å thick, with its lowest 50% of atoms held. It's a magnet in rev-vdW-DF2, with up to 0.7 μB on an atom, and the learned potentials that proposed its structures take no spin. In rev-vdW-DF2's tests of this slab with Cl, CO and an adatom, a finer k-mesh than the energies' moved an energy of adsorption by up to 0.01 eV (0.8%), a wider cell (where the site was the same) by 0.007 eV (0.4%), and more held layers by 0.01 eV (0.6%), where the percentages are of those energies' mean size. r²SCAN+rVV10 makes the clean slab a stronger magnet than rev-vdW-DF2 does (0.81 μB an atom against 0.65), and can stand apart on it: counted from CH₄ and H₂, it puts a C atom 0.48 eV higher, against at most 0.13 on the pure metals without spin.", "method": "Plane-wave PAW DFT. rev-vdW-DF2 made the structures and vibrations, from starts that learned potentials proposed, and r²SCAN+rVV10, optB88-vdW and RPBE are single points on those structures. optB88-vdW is close kin to rev-vdW-DF2, so their agreement shows little, and RPBE has no dispersion, so it binds large fragments too weakly. A star marks what is adsorbed. Each fragment is alone in its cell on a clean face, where a film that grows is crowded and rough. Energies are electronic, with no zero-point energy unless they say so. The slab is Ni64, with its lowest 32 atoms held, in a cell of 0.85 nm² by 22.5 Å, with a dipole correction. Its k-mesh is 2×2 shifted for structures and 3×3 shifted for energies, which are extrapolated from a Gaussian smearing of 0.2 eV. Each energy had a search for lower electronic states. rev-vdW-DF2's also tested for a magnet, and the other methods have spin only where it found one. Free molecules and solids were relaxed in rev-vdW-DF2 too, in cells and meshes of their own, and each method has one cutoff for them and the slab. Atoms count as bonded within 1.22 times the sum of their covalent radii plus 0.1 Å, and hollows of different stacking aren't told apart. Wavenumbers are with the slab held still, so by the reduced mass the stretch of a bond to one of its atoms is too low, by up to about half where that atom is much the lighter.", "search": "The learned potential PET-MAD relaxed 32 starts, which were made by docking it at random sites. It then tried 16 changes to the lowest. Another learned potential relaxed 96 more starts. DFT relaxed 2 of the proposed structures.", "known_errors": ["Against 9 binding energies of H, O and small molecules on Ru, Rh and Ir, derived from measurements, the mean absolute error was 0.33 eV (29% of the mean size) in rev-vdW-DF2, 0.49 (43%) in r²SCAN+rVV10, 0.33 (29%) in optB88-vdW and 0.29 (25%) in RPBE. In rev-vdW-DF2, all of them were too strong. RPBE's error is mostly that of NH₃ and two alkanes, which it binds too weakly or not at all. In rev-vdW-DF2, 7 differences between them of over 0.2 eV (0.61 on average) were 25% off, and 100% had the right sign. So rev-vdW-DF2 missed our pass mark (0.2 eV and 25%, with differences under 50% off and 85% right in sign). Trends between faces are barely tested. No measured case had a halogen, a precursor or a large ligand, or was on Mo or a compound.", "A random 75 early fragments were searched again, about three times as hard and from another seed. In rev-vdW-DF2 that found a state over 0.1 eV lower (3% of a mean formation energy) in 6 of them, by at most 0.8 eV. The larger ones among them had had about 50 to 65 starts on PET-MAD, where later ones have 112."], "first_starts_that_became_something_else_on_PET-MAD": {"2 H* + Si*": 19, "SiH* + H*": 1}, "formation_energy_eV": {"reaction": "SiH4(g) → SiH2* + H2(g)", "rev-vdW-DF2": -1.43, "r²SCAN+rVV10": -1.48, "optB88-vdW": -1.29, "RPBE": -0.85, "range": "0.63 eV, 50% of their mean size (0.19 eV without RPBE)", "signs": "agree"}, "in_rev-vdW-DF2": {"bonded": "Si to 3 Ni; H to 1 Ni", "bonds_to_the_slab_Å": {"Si1–Ni(s)": [2.19, 2.19, 2.21], "H2–Ni(s)": [1.55]}, "own_bonds_Å": {"Si1–H2": 1.77, "Si1–H3": 1.5}, "bader_charge_e": 0.4, "bader_charges_e": {"Si1": 1.39, "H2": -0.38, "H3": -0.61}, "work_function_eV": {"clean": 5.33, "with_it": 5.01}, "d_band_centre_of_the_bonded_atoms_when_clean_eV": -1.46, "moment_of_the_cell_μB": {"clean": 41.45, "with_it": 40.13}, "largest_move_of_a_slab_atom_Å": 0.12, "wavenumbers_cm-1": "192 193 327 363 443 497 845 1641 2127", "structure_Å": "Si1 0.00 0.00 1.66; H2 -1.53 0.88 1.64; H3 0.10 -0.06 3.15; Ni(s) -0.04 -1.45 0.02; Ni(s) -1.35 0.78 0.10; Ni(s) 1.24 0.76 0.02"}, "run_times": ["a search for a fragment's poses with the learned potential PET-MAD (67 atoms): 173 s on 16 vCPUs (Intel Xeon).", "relaxations with a learned potential, and not DFT (67 atoms): 12 s on one shared H100.", "rev-vdW-DF2 relaxation of a slab, 3 runs (64 to 67 atoms): 78 to 114 s each on 16 vCPUs (AMD EPYC).", "rev-vdW-DF2 single point on a slab, with a search for lower electronic states, 3 runs (64 to 67 atoms): 124 to 168 s each on 16 vCPUs (AMD EPYC, Intel Xeon).", "r²SCAN+rVV10 single point on a slab, with a search for lower electronic states, 2 runs (64 to 67 atoms): 400 to 550 s each on 16 vCPUs (AMD EPYC, Intel Xeon).", "optB88-vdW single point on a slab, with a search for lower electronic states, 2 runs (64 to 67 atoms): 158 to 248 s each on 16 vCPUs (AMD EPYC).", "RPBE single point on a slab, with a search for lower electronic states, 2 runs (64 to 67 atoms): 230 to 316 s each on 16 vCPUs (Intel Xeon).", "rev-vdW-DF2 force constants of an adsorbate by finite differences in the DFT code (67 atoms): 1,312 s on 16 vCPUs (Intel Xeon)."]}